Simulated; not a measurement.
{"formula": "KNaPbF6", "space_group": "P-31c", "property": "Bader charges", "method": {"name": "r²SCAN, with Bader's analysis of the density", "program": "our DFT code", "known_error": "In our tests on over 100 crystals, our DFT code's and VASP's mean charges of an element differed by 0.01 e in the median, and by about 0.3 e at most, in perchlorates, where our DFT code's match a calculation with all the electrons."}, "notes": ["A Bader charge is not an oxidation state: in a salt it's usually smaller, and in an alloy it also counts how the atoms share the space.", "Our own script averages the atoms' charges, and gives any maximum of the density on a bond between two like atoms of a non-metal or metalloid to those atoms.", "The values leave out spin–orbit coupling.", "The remaining notes are on the crystal's structure and ground state.", "The gap of a halide in r²SCAN is typically 25 to 35% too narrow, by our tests."], "caution": "The crystal's structure or ground state is in some doubt; see the notes after the results.", "values": {"mean_charges_e": {"K": 0.92, "Na": 0.91, "Pb": 2.49, "F": -0.72}, "mean_basin_volumes_Å3": {"K": 21.0, "Na": 8.3, "Pb": 13.1, "F": 18.6}}, "structure": {"cell": {"a": 5.865, "c": 10.874}, "sites": [["K", "2b", 0, 0, 0], ["Na", "2c", "1/3", "2/3", 0.25], ["Pb", "2d", "2/3", "1/3", 0.25], ["F", "12i", 0.0282, 0.3814, 0.6447]], "relaxed_in": "r²SCAN", "starting_structure": "a calculated one from the Alexandria database"}, "ground_state": {"method": "r²SCAN", "program": "our DFT code", "energy_above_hull_meV_per_atom": 18, "magnetic_order": "none"}, "notes_on_the_results": {"notes": ["The basins leave out 5% of the cell, where the density is under 0.001 electrons per bohr³.", "The remaining notes are on the crystal's structure and ground state.", "The crystal lies 18 meV per atom above another structure of this formula, one built by analogy with a form of KNaSnF₆, in space group Pna2_1."]}, "run_times": {"this_property": ["Our DFT code, r²SCAN single point with Bader charges (18 atoms, 150 k-points): 30 s on 4 vCPUs (Intel Xeon)."]}}